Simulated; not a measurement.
{"formula": "K3Pb2US6", "space_group": "C2/m", "property": "band gap", "method": {"name": "HSE06, without phonons or spin–orbit coupling", "program": "dft", "known_error": "We have no test on such magnets, and in our tests on four magnetic dioxides of actinides HSE06 missed the measured gap by 0.3 eV on average."}, "notes": ["Spin–orbit coupling, which is left out, splits a partly filled f shell, and may change this gap markedly.", "Coordinates of k are in the reciprocal axes of the conventional cell.", "The remaining notes are on the crystal's structure and ground state.", "A partly filled 5f shell has several states in r²SCAN, and a calculation can end in one that is up to 0.1 eV per atom above the lowest, with another gap and another ranking of the magnetic orders.", "The ground state's moments on uranium are the spins alone, without the orbital moments that spin–orbit coupling brings. The real moments on uranium, and their order, may be quite different, or they may vanish.", "r²SCAN puts the filled 5f levels of uranium too high and the empty ones too low, so the real gap may be much wider than r²SCAN's.", "r²SCAN+rVV10 can choose the wrong magnetic order, or give one to a crystal that really has none."], "caution": "The crystal's structure or ground state is in some doubt; see the notes after the results.", "values": {"band_gap_eV": 2.25, "gap_type": "direct", "valence_top_at": "zone-boundary point k = (0, 0, 0.5)", "conduction_bottom_at": "zone-boundary point k = (0, 0, 0.5)", "least_direct_gap_eV": 2.25, "band_gap_with_spin_orbit_eV": null}, "structure": {"cell": {"a": 7.284, "b": 12.583, "c": 7.541, "beta": 108.76}, "sites": [["K", "2a", 0, 0, 0], ["K", "4g", 0, 0.3242, 0], ["Pb", "4h", 0, 0.1654, 0.5], ["U", "2d", 0, 0.5, 0.5], ["S", "4i", 0.2715, 0, 0.7108], ["S", "8j", 0.2201, 0.3493, 0.7091]], "relaxed_in": "r²SCAN+rVV10", "starting_structure": "a calculated one from the Alexandria database"}, "ground_state": {"method": "r²SCAN+rVV10", "program": "dft", "energy_above_hull_meV_per_atom": 0, "band_gap_eV": 1.48, "band_gap_with_spin_orbit_eV": 1.23, "magnetic_order": "ferromagnetic", "kind_of_order_is_decided_in_this_method": false}, "notes_on_the_results": {"notes": ["Both edges belong to the majority spin.", "The valence bands are as high at Γ, to within 0.01 eV.", "HSE06 with spin–orbit coupling isn't set up here for magnets. The change that the coupling makes in r²SCAN+rVV10 would leave a gap of 2.00 eV, but what it does to this partly filled shell there needn't hold in HSE06.", "The remaining notes are on the crystal's structure and ground state.", "The magnetic order is undecided, since the lowest states are too close to rank with confidence. The spins lie 7.3 Å or more apart and hardly couple, so they would be paramagnetic at all but the lowest temperatures.", "The gap depends on the order: in r²SCAN+rVV10 and on the same k-points, another state, with opposed spins and no net moment, has a gap that is 0.08 eV wider."]}, "run_times": {"this_property": ["HSE06 single point with band energies, 2 runs (12 atoms, 3×3×3 k-mesh, bands at 9 k-points, spin-polarised): 5.6 to 6.8 min each on 16 vCPUs (AMD EPYC).", "PBEsol+U single point, 2 runs (12 atoms, 8 k-points, spin-polarised): 11 to 22 s each on 4 vCPUs (AMD EPYC).", "PBEsol+U search for the lowest filling of the orbitals (12 atoms, 8 k-points, spin-polarised, light settings): 1.7 min on 4 vCPUs (AMD EPYC).", "Together these used 3.5 vCPU-hours."]}}